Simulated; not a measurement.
{"formula": "Na2SrOsO5", "space_group": "Immm", "property": "refractive index and optical absorption", "method": {"name": "r²SCAN by independent particles, moved to HSE06's gap, without excitons, local fields, phonons or spin–orbit coupling", "program": "dft", "known_error": "We have no test on magnets, and in our tests on 54 other crystals with direct gaps over 1.2 eV, it missed the refractive index measured below the gap by 3% on average."}, "notes": ["Spin–orbit coupling, which is left out, may change the gap and this spectrum.", "The onsets share the error of HSE06's gap. In our one test on a magnet of a 4d or 5d metal HSE06's gap was about 2 eV wider than the measured one, and in 44 magnetic insulators of 3d metals it missed by 0.7 eV on average.", "The remaining notes are on the crystal's structure and ground state.", "The ground state's two gaps alone don't show whether spin–orbit coupling has inverted the bands.", "The magnetic orders were compared without spin–orbit coupling, which is strong on Os, and can change which is lowest.", "r²SCAN can choose the wrong magnetic order, or give one to a crystal that really has none."], "caution": "Some of these results are doubtful; see the notes after them.", "values": {"refractive_index_at_long_wavelengths": 2.38, "electronic_permittivity": 5.65, "refractive_index_at_589_nm": 2.89, "refractive_index_at_589_nm_by_polarisation": {"along a": 3.65, "along b": 2.57, "along c": 2.24}, "birefringence_at_long_wavelengths": 0.279, "birefringence_at_589_nm": 1.412, "abbe_number": null, "onset_of_direct_absorption_at_1_per_μm_eV": 1.51, "onset_above_band_gap_eV": 0.27, "onset_of_direct_absorption_at_10_per_μm_eV": 1.8, "direct_absorption_at_589_nm_per_μm": 0, "efficiency_of_an_ideal_solar_cell_0.5_μm_thick_by_direct_absorption_percent": 20.1}, "structure": {"cell": {"a": 3.809, "b": 5.587, "c": 11.167}, "sites": [["Na", "4i", 0, 0, 0.2805], ["Sr", "2b", 0, 0.5, 0.5], ["Os", "2d", 0.5, 0, 0.5], ["O", "2c", 0.5, 0.5, 0], ["O", "8l", 0, 0.2573, 0.1195]], "relaxed_in": "r²SCAN", "starting_structure": "a calculated one from the Alexandria database"}, "ground_state": {"method": "r²SCAN", "program": "dft", "energy_above_hull_meV_per_atom": 51, "magnetic_order": "antiferromagnetic"}, "notes_on_the_results": {"notes": ["Every transition is moved up by 1.11 eV, which makes the least direct gap 1.40 eV, as in HSE06. The band gap in HSE06 is 1.24 eV, and without phonons nothing is absorbed between the two.", "The transition across r²SCAN's least direct gap is forbidden or nearly so: its Kane energy 2|p|²/m is under 0.01 eV. No transition at that point up to 3.0 eV higher has a mean Kane energy of 1 eV.", "Some polarisation reaches 1 per μm at 1.47 eV, and at 1.64 eV all of them do, a spread of 0.17 eV. By axis, it is first reached at 1.64 eV along a, 1.47 eV along b and 1.56 eV along c.", "Up to 8 eV, the mean ε₂, smoothed by 0.1 eV, has peaks of 1.8 at 1.8 eV, 9.5 at 2.5 eV, 6.2 at 4.5 eV and 1.7 at 6.1 eV.", "The mean index doesn't rise from 656 nm to 486, where it is 2.30 and 1.88, so it has no Abbe number.", "Sunlight (AM1.5G) offers 38.1 mA/cm² above the band gap of 1.24 eV, of which a film 500 nm thick on a mirror, with no reflection at its front, absorbs 23.4 by direct transitions. With only the radiative loss of a perfect absorber with that gap, a film's efficiency would be 20.1%. That is as uncertain as the absorption near the edge.", "The shift exceeds the gap that it corrects, so the strength of the absorption near the edge is uncertain. Where that absorption is strong, the index is uncertain too, even at long wavelengths. In a magnet one shift for all transitions is crude, and those within an ion's own shell, which colour many such crystals, are missing. If p, d or f levels of Os form a band edge, spin–orbit coupling mixes them, which can brighten a weak or forbidden transition, though not one that parity forbids, and can shrink the spread between polarisations.", "The order of its spins splits polarisations that the given structure makes alike, so the spread of the onsets is unsure, and the birefringence may owe something to that order.", "HSE06 can hold up moments and open a false gap in a compound of a 4d or 5d metal that is really a metal, as many ruthenates and molybdates are.", "The remaining notes are on the crystal's structure and ground state.", "Without a U, the gap in r²SCAN of a compound with moments on an open d shell can be several times too narrow."]}, "run_times": {"this_property": ["HSE06 single point with band energies (18 atoms, 36 k-points, bands at 3 k-points, spin-polarised): 25 s on 16 vCPUs (AMD EPYC).", "r²SCAN single point with independent-particle optics (18 atoms, 180 k-points, 147 bands, k·p interpolation between the k-points, spin-polarised): 94 s on 16 vCPUs (Intel Xeon).", "r²SCAN single point with independent-particle optics (18 atoms, 180 k-points, 1 k-point for the optics, 41 empty bands, spin-polarised): 23 s on 16 vCPUs (Intel Xeon).", "Together these used 38 vCPU-minutes."]}}